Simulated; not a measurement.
{"formula": "HgCdS2", "space_group": "Pna2_1", "property": "Seebeck coefficient against doping and temperature", "of": {"carriers": "holes"}, "method": {"name": "Boltzmann equation at a constant relaxation time, on HSE06's bands with spin–orbit coupling, as our own script fitted them to its levels and r²SCAN's", "program": "The DFT code and BoltzTraP2 26.3.1", "known_error": "In our tests on 16 doped crystals with gaps under 1 eV in r²SCAN, it missed 66 measured coefficients by 20 μV/K in the median, and nine in ten by under 70. Our checks add no k-points between the lines that a note describes, so a value can occasionally be off by several times what they show, above all where many bands cross near an edge, as in a supercell."}, "notes": ["Each mass is that of one parabolic band with as many holes and the same conductivity or Seebeck coefficient.", "The values without an axis are for grains of all orientations side by side.", "While one sign of carrier conducts, the coefficient depends on how the relaxation time changes with energy, and not on its length. The second set of values has scattering in proportion to the density of states, which in doped crystals missed measurements by more, nearly always falling short, and sometimes had the wrong sign.", "The highest power factor is sought among the dopings of 10¹⁷ to 10²¹ per cm³ that give the coefficient the carriers' own sign, and leave the Fermi level within 0.5 eV of the gap.", "Doping only moves the Fermi level in the static crystal's bands, which is crude at 10²¹ per cm³. Phonon drag and polarons are left out, and whether the crystal can be so doped or so heated isn't calculated.", "The remaining notes are on the crystal's structure and ground state.", "Without spin–orbit coupling, a narrow gap in r²SCAN+rVV10 of a compound of Sb, Te, Hg or Tl can be too wide as well as too narrow."], "structure": {"cell": {"a": 7.2, "b": 8.304, "c": 6.777}, "sites": [["Hg", "4a", 0.0834, 0.1245, 0], ["Cd", "4a", 0.0838, 0.6245, 0.0002], ["S", "4a", 0.0821, 0.6237, 0.6261], ["S", "4a", 0.0844, 0.1269, 0.6224]], "relaxed_in": "r²SCAN+rVV10", "starting_structure": "a calculated one from the Alexandria database"}, "values": {"net_doping_per_cm3": [1e+18, 1e+19, 1e+20, 1e+21], "seebeck_coefficient_microvolt_per_K": {"300 K": [554, 358, 177, 57], "600 K": [659, 461, 268, 105], "900 K": [714, 516, 321, 141]}, "seebeck_coefficient_with_scattering_by_density_of_states_microvolt_per_K": {"300 K": [498, 302, 124, 35], "600 K": [598, 400, 211, 69], "900 K": [612, 457, 264, 98]}, "seebeck_coefficient_by_axis_microvolt_per_K": {"a": {"300 K": [548, 352, 172, 56], "600 K": [654, 456, 264, 105], "900 K": [710, 513, 318, 140]}, "b": {"300 K": [548, 352, 171, 56], "600 K": [652, 455, 263, 101], "900 K": [707, 510, 314, 135]}, "c": {"300 K": [571, 374, 191, 60], "600 K": [671, 473, 279, 110], "900 K": [724, 527, 330, 148]}}, "conductivity_over_relaxation_time_1e18_per_ohm_m_s": {"300 K": [0.028, 0.28, 2.7, 26], "600 K": [0.026, 0.26, 2.6, 25], "900 K": [0.026, 0.26, 2.5, 24]}, "conductivity_over_relaxation_time_by_axis_1e18_per_ohm_m_s": {"a": {"300 K": [0.03, 0.3, 2.9, 26], "600 K": [0.028, 0.28, 2.7, 25], "900 K": [0.026, 0.26, 2.6, 25]}, "b": {"300 K": [0.03, 0.3, 2.9, 26], "600 K": [0.028, 0.27, 2.7, 25], "900 K": [0.026, 0.26, 2.6, 24]}, "c": {"300 K": [0.022, 0.23, 2.3, 26], "600 K": [0.024, 0.24, 2.4, 25], "900 K": [0.025, 0.25, 2.5, 25]}}, "undoped_seebeck_coefficient_microvolt_per_K": {"900 K": -548}, "undoped_seebeck_coefficient_with_scattering_by_density_of_states_microvolt_per_K": {"900 K": -720}, "undoped_seebeck_coefficient_by_axis_microvolt_per_K": {"a": {"900 K": -535}, "b": {"900 K": -541}, "c": {"900 K": -566}}, "undoped_conductivity_over_relaxation_time_1e18_per_ohm_m_s": {"900 K": 0.0018}, "undoped_conductivity_over_relaxation_time_by_axis_1e18_per_ohm_m_s": {"a": {"900 K": 0.0017}, "b": {"900 K": 0.0017}, "c": {"900 K": 0.0019}}, "undoped_carriers_of_each_sign_per_cm3": {"900 K": 8700000000000000.0}, "fermi_level_below_the_valence_band_top_eV": {"300 K": [-0.1, -0.04, 0.03, 0.2], "600 K": [-0.26, -0.14, -0.01, 0.19], "900 K": [-0.44, -0.26, -0.08, 0.16]}, "conductivity_mass_in_electron_masses": {"300 K": [1.0, 1.0, 1.1, 1.1], "600 K": [1.1, 1.1, 1.1, 1.1], "900 K": [1.1, 1.1, 1.1, 1.2]}, "seebeck_mass_in_electron_masses": {"300 K": [1.6, 1.6, 1.7, 1.9], "600 K": [1.8, 1.8, 1.8, 1.9], "900 K": [1.8, 1.9, 1.9, 1.9]}, "highest_power_factor_over_relaxation_time_1e10_W_per_m_K2_s": {"300 K": 10, "600 K": 29, "900 K": 49}, "doping_at_that_power_factor_per_cm3": {"300 K": 4e+20, "600 K": 7e+20, "900 K": 9e+20}, "seebeck_coefficient_at_that_power_factor_microvolt_per_K": {"300 K": 102, "600 K": 131, "900 K": 146}, "gap_of_these_bands_eV": 1.33}, "ground_state": {"method": "r²SCAN+rVV10", "program": "dft", "energy_above_hull_meV_per_atom": 25, "magnetic_order": "none"}, "notes_on_the_results": {"notes": ["The bands are r²SCAN's, corrected by a fit to HSE06's own levels at 36 k-points. Near the edges the fit misses a point that is left out of it by about 4 meV, on average.", "The bands have a gap of 1.33 eV, against a gap of 0.72 eV in r²SCAN with spin–orbit coupling.", "Within 0.3 eV of their top, the valence bands have maxima at Γ (one valley, shared by 2 bands) and at Γ (one valley, 0.07 eV lower).", "The sums count the calculated bands' states within 1.2 eV of the band edges, with BoltzTraP2's limit on the Fermi function's argument (fd._FD_XMAX) set to 60. For the second set, our script finds the mean squared velocity at each energy in bins of 0.005 meV, on up to eight randomly shifted k-meshes.", "BoltzTraP2 interpolated the bands from 433 k-points that symmetry leaves distinct, and misses further points near the edges by about 1 meV. The crystal's lattice planes lie up to 8.3 Å apart, so each k-point near a band edge was put on a line of 12 across the zone, at right angles to those planes. As a check, the sums were repeated with lines of half as many, and with a Fourier series that is smoother from one line to the next, each time with other random shifts. That changes the given tables of Seebeck coefficients and conductivities by 4% or less, with a coefficient's size taken as at least 86 μV/K and at most 500.", "At 900 K and light doping, the undoped crystal's own electrons and holes shrink the second set's values. Those values then hang on the gap.", "The undoped values hang on the gap, and the coefficient above all on the assumption that electrons and holes have the same relaxation time. At 900 K they hold only for a perfect crystal, since a real one's defects can outnumber so few carriers. At 300 and 600 K so few carriers cross the gap that they aren't given."]}, "run_times": {"this_property": ["r²SCAN single point, 2 runs (16 atoms): 27 s (36 k-points) and 38 s (96 k-points) on 4 vCPUs (AMD EPYC).", "r²SCAN single point with band energies (16 atoms, 72 k-points, bands at 93 k-points): 34 s on 16 vCPUs (AMD EPYC).", "r²SCAN single point with band energies (16 atoms, 72 k-points, bands at 4 k-points): 43 s on 4 vCPUs (AMD EPYC).", "r²SCAN+SOC single point with band energies, 6 runs (16 atoms, 48 k-points): from 27 s (bands at 6 k-points) to 78 s (bands at 61 k-points) on 16 vCPUs (AMD EPYC), summing to 4.8 min.", "Gaussian-process model of a hybrid's correction to the bands, 3 runs: 2 s each on 4 vCPUs (AMD EPYC), summing to 6 s.", "HSE06+SOC single point with band energies, 4 runs (16 atoms, 12 k-points, light settings): from 99 s (bands at 6 k-points) to 2.6 min (bands at 9 k-points) on 32 vCPUs (AMD EPYC), summing to 8.7 min.", "r²SCAN+SOC single point with band energies, 5 runs (16 atoms, 48 k-points): from 2.0 min to 4.1 min (both of those: bands at 62 k-points) on 16 vCPUs (Intel Xeon), summing to 15 min.", "BoltzTraP2, band interpolation and Boltzmann transport, 3 runs (16 atoms, 18 bands): from 17 s (433 irreducible k-points) to 22 s (333 irreducible k-points) on 4 vCPUs (AMD EPYC), summing to 59 s.", "BoltzTraP2, band interpolation and search for valleys (16 atoms, 18 bands, 126 irreducible k-points): 6 s on 4 vCPUs (AMD EPYC).", "Together these used 10 vCPU-hours."]}}